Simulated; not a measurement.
{"formula": "Y2IrCuGa4", "space_group": "Amm2", "property": "Mössbauer parameters", "of": {"nucleus": "193Ir"}, "method": {"name": "r²SCAN", "program": "dft", "known_error": "These runs use's own PAW data, which differ from the ground state's."}, "notes": ["Spin–orbit coupling is left out, which can move the gradients at and beside Ir. In our tests it moved some heavy elements' by next to nothing, and Bi's in Bi₂Se₃ by over half."], "structure": {"cell": {"a": 6.662, "b": 4.224, "c": 10.175}, "sites": [["Y", "2a", 0, 0, 0], ["Y", "2b", 0.5, 0, 0.1577], ["Ir", "2a", 0, 0, 0.2855], ["Cu", "2b", 0.5, 0, 0.8718], ["Ga", "4c", 0.1989, 0, 0.7165], ["Ga", "4c", 0.3085, 0, 0.4432]], "relaxed_in": "r²SCAN", "starting_structure": "a calculated one from the Open Quantum Materials Database"}, "values": {"sites": {"Ir": {"isomer_shift_mm_per_s": 0.19, "quadrupole_splitting_mm_per_s": 1.96, "Vzz_1e21_V_per_m2": 12.5, "asymmetry": 0.32, "Vzz_axis": "along a"}}}, "ground_state": {"method": "r²SCAN", "program": "dft", "energy_above_hull_meV_per_atom": 4, "magnetic_order": "none"}, "notes_on_the_results": {"notes": ["The parameters are for atoms at rest. Velocities are for the γ ray of 73 keV. The splitting has the sign of eQVzz, for the ground level's tabulated quadrupole moment Q of +751 mb (Stone, IAEA, INDC(NDS)-0833, 2021).", "By Löwdin's projections in the DFT code, Ir's d orbitals hold 8.08 electrons, and dxy + dx²−y² − (dxz + dyz)/2 − dz² is +0.11, with z along the axis of Vzz. These counts move charge from anions to cations, so they compare only between sites with like neighbours, and to about 0.03 electron. A positive imbalance makes Vzz more positive, but uneven p orbitals, which aren't counted, often outweigh it.", "The isomer shift is against Ir metal, from the density at the nucleus by a straight line that is fitted to the measured shifts of 7 sites. So few sites make the known error itself unsure, and five of them are complex ions, which we calculated in salts of our own choice."]}, "run_times": {"this_property": ["r²SCAN single point with electric field gradients (8 atoms, 2,688 k-points): 2.0 min on 4 vCPUs (Intel Xeon).", "r²SCAN single point with electric field gradients on a coarser k-mesh as a check (8 atoms, 1,350 k-points): 2.3 min on 4 vCPUs (Intel Xeon).", "r²SCAN single point (8 atoms, 600 k-points): 48 s on 4 vCPUs (AMD EPYC).", "Together these used 20 vCPU-minutes."]}}